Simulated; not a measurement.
{"formula": "Sc2HfN3", "space_group": "P-3m1", "property": "optical response and colour of a metal", "method": {"name": "r²SCAN", "program": "dft", "known_error": "In our tests on 21 metals, its reflectance near 633 nm missed the measured one by 4 percentage points in the median, but by 19 to 28 in copper, TiN and AuAl₂, and in an earlier test by 38 in VN."}, "notes": ["The spectrum is that of independent particles, without local fields or spin–orbit coupling. The free electrons' damping isn't calculated, but taken as 0.1 eV. The transitions between bands are smeared by 0.1 eV, and their lifetimes, which would smooth peaks and dips, are left out.", "A reflectance is a flat surface's at normal incidence, and the colour is that of its mirror reflection in daylight. They and ε are means over polarisations. The film is free-standing and has that mean ε, and the sunlight is AM1.5G. The sphere is far smaller than the wavelength, and a value for a range is a mean over photon energy. The dip is the lowest clear local minimum from 390 to 750 nm, and its place is only rough.", "The lowest plasmon is taken as the first energy at which ε₁ rises through zero with an ε₂ under 2, or under 5 if that zero is sharp. The strongest peak of energy loss can lie far higher."], "structure": {"cell": {"a": 3.185, "c": 7.808}, "sites": [["Sc", "2d", "1/3", "2/3", 0.3373], ["Hf", "1a", 0, 0, 0], ["N", "1b", 0, 0, 0.5], ["N", "2d", "1/3", "2/3", 0.8372]], "relaxed_in": "r²SCAN", "starting_structure": "a calculated one from the Open Quantum Materials Database"}, "values": {"unscreened_plasma_energy_of_free_electrons_eV": 5.36, "least_unscreened_plasma_energy_over_polarisations_eV": 4.58, "polarisation_of_plasmon_and_onset": "across c", "lowest_plasmon_eV": 2.09, "interband_onset_eV": null, "width_of_clear_window_above_plasmon_eV": 0.75, "reflectance_percent": {"450 nm": 16, "550 nm": 1, "633 nm": 68, "650 nm": 75}, "permittivity_at_633_nm": {"ε1": -1.4, "ε2": 0.57}, "dip_in_reflectance": {"wavelength_nm": 550, "reflectance_percent": 1}, "interband_ε2": {"0.5 eV": 35, "0.75 eV": 6.4, "1 eV": 2.2, "1.25 eV": 0.94, "1.5 eV": 0.48, "2 eV": 0.18, "3 eV": 2.4, "5 eV": 5.8}, "plasmonic_quality_−ε1/ε2_at_633_nm": 2.4, "colour_CIELAB": {"L*": 45, "a*": 69, "b*": -1, "C*": 69}, "sunlight_absorbed_by_an_opaque_piece_percent": 38, "daylight_through_a_10_nm_film_percent": 95, "width_of_hyperbolic_range_eV": 0.0, "absorption_of_a_small_sphere_in_water_um2_per_um3": {"400 to 700 nm": 20, "700 to 1350 nm": 23}, "mean_interband_ε2_from_800_to_2500_nm": 5.3}, "ground_state": {"method": "r²SCAN", "program": "dft", "energy_above_hull_meV_per_atom": 13, "magnetic_order": "none"}, "notes_on_the_results": {"notes": ["The free electrons' plasma energy is 5.36 eV (5.7 across c and 4.6 along c). The plasmon is given for light polarised across c, where the crystal conducts best. With the transitions between bands, the lowest plasmon lies at 2.09 eV, where that polarisation's ε₁ rises through zero and ε₂, with the free electrons' part, is 0.45. By axis, the lowest plasmons are: 2.09 eV across c and 2.13 eV along c.", "Up to 8 eV, the mean ε₂ of the transitions between bands has a local peak of 59 at 0.4 eV. For light polarised across c, the ε₂ of the transitions between bands is already over 1 at 0.3 eV, the lowest energy that is looked at, so no onset is given. But it falls under 1 higher up. Counting only energies below 5 eV, it stays there longest from 0.92 eV, and that stretch ends at 2.84 eV. It stays under 1 from the plasmon up to 2.84 eV, which is a clear window of 0.75 eV.", "At 633 nm, depending on the polarisation, it reflects 66% across c and 71% along c, a contrast of 4 points by the unrounded values.", "Between 0.5 and 5 eV, a small sphere of it in water absorbs with its most prominent peak at 1.77 eV, where its cross-section for each volume is 229 μm² per μm³ and ε is −3.4 + 0.73i for the polarisation that absorbs most. The sphere's plasmon needs ε₁ near −3.5 and a small ε₂."]}, "run_times": {"this_property": ["r²SCAN single point with independent-particle optics (6 atoms, 1,125 k-points, 38 empty bands): 8.7 min on 4 vCPUs (AMD EPYC)."]}}